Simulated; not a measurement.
{"formula": "LiMn(SO4)F", "space_group": "P-1", "property": "magnetic ground state among collinear orders", "method": {"name": "r²SCAN+U (U = 1.7 eV on Mn)", "program": "dft", "known_error": "On oxides and halides with a U in our tests, it told rightly whether a magnet has a net moment or is an antiferromagnet in 158 of 184, missed measured ordered moments by 0.3 μB on average, and gave an order to 10 of 11 that really have none. Its competing phases and elements may have used any of our builds. Put on one zero, their energies agreed within 0.13 meV per atom in nine of ten, but about one magnetic run in fifty ended in another state."}, "notes": ["The moments are spins alone, and a site's is that within a sphere whose radius is about 0.4 of its atom's shortest bond.", "A label such as Mn1 counts that element's sites, in the structure's order.", "In our tests on oxides of divalent Mn or Ni, the gap in r²SCAN with a U was mostly too narrow, by up to 1.8 eV."], "caution": "Some of these results are doubtful; see the notes after them.", "structure": {"cell": {"a": 5.193, "b": 5.613, "c": 7.421, "alpha": 106.43, "beta": 108.64, "gamma": 97.8}, "sites": [["Li", "2i", 0.2727, 0.638, 0.3067], ["Mn", "1a", 0, 0, 0], ["Mn", "1b", 0, 0, 0.5], ["S", "2i", 0.3239, 0.6368, 0.7489], ["O", "2i", 0.0888, 0.6423, 0.8216], ["O", "2i", 0.2828, 0.7656, 0.5959], ["O", "2i", 0.3297, 0.3675, 0.6509], ["O", "2i", 0.4068, 0.2378, 0.0806], ["F", "2i", 0.1327, 0.9059, 0.2599]], "relaxed_in": "r²SCAN+U (U = 1.7 eV on Mn)", "starting_structure": "a calculated one from the Materials Project"}, "values": {"magnetic_order": "antiferromagnetic", "kind_of_order_is_decided_in_this_method": true, "net_moment_μB_per_formula_unit": 0.0, "site_moments_μB": {"Mn1": [4.21, -4.21], "Mn2": [4.2, -4.2]}, "list_of_orders": [{"order": "the ground state's order (spins opposed in all of the Mn1–Mn2 pairs at 3.71 Å, all of the Mn1–Mn1 pairs at 5.19 Å and all at 5.61 Å)", "energy_meV_per_magnetic_atom": -9.1}, {"order": "spins opposed in all of the Mn1–Mn2 pairs at 3.71 Å, none of the Mn1–Mn1 pairs at 5.19 Å and all at 5.61 Å", "energy_meV_per_magnetic_atom": -8.4}, {"order": "spins opposed in all of the Mn1–Mn2 pairs at 3.71 Å, none of the Mn1–Mn1 pairs at 5.19 Å and none at 5.61 Å", "energy_meV_per_magnetic_atom": -7.9}, {"order": "parallel spins", "energy_meV_per_magnetic_atom": 0}]}, "ground_state": {"method": "r²SCAN+U", "program": "dft", "energy_above_hull_meV_per_atom": 9}, "notes_on_the_results": {"notes": ["By their coarse meshes of k-points, the list's energies can be several meV off.", "Spins are opposed in all of the Mn1–Mn2 pairs at 3.71 Å and in all of the Mn1–Mn1 pairs at 5.19 Å. The spins form alternating (−1 1 2) layers, 2.6 Å apart.", "This is the lowest state found from 12 collinear starts. The list's distances and energies, per Mn, are from rougher runs with fewer k-points, on the structure relaxed from parallel spins. With the full k-points, and relaxed only where that promised a gain, this state lies 9.0 meV per Mn below parallel spins. Relaxing this order promised next to no gain, so its structure is the one to which the parallel start relaxed. The list leaves out further states, from −7.4 up."]}}